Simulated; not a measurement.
{"formula": "LiEuMo2O8", "space_group": "P2/c", "property": "Bader charges", "method": {"name": "r²SCAN, with Bader's analysis of the density", "program": "our DFT code", "known_error": "In our tests on over 100 crystals, our DFT code's and VASP's mean charges of an element differed by 0.01 e in the median, and by about 0.3 e at most, in perchlorates, where our DFT code's match a calculation with all the electrons."}, "notes": ["Sites are numbered by element in the order of the structure's list, and are given only where an element's atoms differ by 0.05 e or more.", "A Bader charge is not an oxidation state: in a salt it's usually smaller, and in an alloy it also counts how the atoms share the space.", "Our own script averages the atoms' charges, and gives any maximum of the density on a bond between two like atoms of a non-metal or metalloid to those atoms.", "The remaining notes are on the crystal's structure and ground state.", "r²SCAN puts Eu's filled 4f levels too high, which narrows the gap of a compound of divalent Eu or closes it, and its volume can be 5% too small. It also binds trivalent Eu too weakly, by about 0.6 eV for each Eu atom beyond its usual error, in our test against measurement.", "Beside the open 4f shell of trivalent Ce, Eu or Yb, the gap in r²SCAN usually opens at the 4f levels, and was 4 to 8 times too narrow in our tests on five oxides.", "r²SCAN can choose the wrong magnetic order, or give one to a crystal that really has none."], "caution": "The crystal's structure or ground state is in some doubt; see the notes after the results.", "values": {"mean_charges_e": {"Li": 0.92, "Eu": 2.2, "Mo": 2.82, "O": -1.09}, "charges_of_unlike_sites_e": {"O1": -1.19, "O2": -1.05, "O3": -1.02, "O4": -1.12}, "mean_basin_volumes_Å3": {"Li": 3.4, "Eu": 15.0, "Mo": 9.0, "O": 14.1}}, "structure": {"cell": {"a": 4.972, "b": 5.957, "c": 10.949, "beta": 112.73}, "sites": [["Li", "2e", 0, 0.2717, 0.25], ["Eu", "2f", 0.5, 0.7952, 0.25], ["Mo", "4g", 0.2658, 0.3163, 0.0257], ["O", "4g", 0.1374, 0.3964, 0.5945], ["O", "4g", 0.213, 0.1302, 0.1391], ["O", "4g", 0.2944, 0.139, 0.9016], ["O", "4g", 0.3673, 0.4165, 0.3824]], "relaxed_in": "r²SCAN", "starting_structure": "a calculated one from the Materials Project"}, "ground_state": {"method": "r²SCAN", "program": "our DFT code", "energy_above_hull_meV_per_atom": 20, "magnetic_order": "ferromagnetic", "kind_of_order_is_decided_in_this_method": false}, "notes_on_the_results": {"notes": ["The remaining notes are on the crystal's structure and ground state.", "The crystal's relaxation moved far from the starting structure.", "Its Eu has a moment of about 6 μB, which marks it as trivalent, or nearly so. The real trivalent ion has no moment in its ground state, since its orbital moment, which is left out here, cancels its spin. r²SCAN also puts its one empty majority-spin 4f level at or just above the Fermi level, which closes any real gap or makes it far too narrow.", "The magnetic order is undecided, since the lowest states are too close to rank with confidence.", "The gap depends on the order: in r²SCAN and on the same k-points, another state, with opposed spins and no net moment, has a gap that is 0.19 eV wider.", "A distortion to a lower symmetry strains the crystal by up to 1.5% and shifts atoms by up to 0.07 Å, which is averaged out in the structure that is given."]}, "run_times": {"this_property": ["Our DFT code, r²SCAN single point with Bader charges (48 atoms, 80 k-points, spin-polarised): 5.9 min on 16 vCPUs (Intel Xeon)."]}}